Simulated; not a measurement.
{"formula": "Ac5W2O12", "space_group": "P1", "property": "orbital make-up of the electronic states", "method": {"name": "r²SCAN+U (U = 3 eV on W), with Löwdin's projections of the states", "program": "our DFT code", "known_error": "In our tests on eleven compounds of Cr to Ni, VASP's U, which acts on other orbitals than our DFT code's, gave the d states 1 to 9 points more of the valence edge, in one made the lowest empty state another band's, and moved the d states' centre up by up to 0.4 eV and the anion's p down by up to 0.6 in the five where those were compared, while another choice of orbitals often changes a share by 10 to 60% of itself."}, "notes": ["Our DFT code projects the states on free atoms' orbitals, made orthogonal by Löwdin's method, and our own script averages over energy, so counts and shares are approximate.", "A shell's centre is the mean energy of the middle 80% of its filled states, over all its element's atoms, and its marks are the means around their 10% and 90% points. Its count includes its share of the bonds, so a formally empty shell has one too.", "What a shell has below the lowest energy that is counted, as in the 2s bands of N, O and F, is left out, so its count can be short.", "Energies are from the valence-band top, and states are counted down to −12 eV. A shell may have gaps between its marks, so its centre is a mean and needn't be a level. Weight in a distant band can pull a mark far out, and the centre too.", "The U lowers the filled states of the shell that it acts on and raises the empty ones, so these figures depend on its size.", "The shares of the highest filled and the lowest empty state are means over any states that are degenerate with them. Those within 0.3 eV can differ, since a flatter band nearby can outweigh that state.", "The rest of the states lies in shells that aren't named, such as most elements' outer s, or in no orbital, as between the atoms. Most metals' empty p shells aren't projected on, so their neighbours' counts and shares take in part of that weight.", "The d shell of Ac is wide enough to take in part of the neighbours' states, so its weight in the filled states can be too high.", "The f shell of Ac is empty in the free atom, so its count is mixed in from other states, and its weight in the filled states depends much on the projection.", "r²SCAN puts the empty f levels of Ac too low, so their share of the lowest empty states can be too high.", "These states are calculated without spin–orbit coupling, which would split W 5d.", "The remaining notes are on the crystal's structure and ground state.", "The gap in r²SCAN+U may be too narrow, but a U on Mo or W can also open a gap in a crystal that is really a metal.", "The magnetic orders were compared without spin–orbit coupling, which is strong on W, and can change which is lowest.", "r²SCAN+U can choose the wrong magnetic order, or give one to a crystal that really has none.", "With a U, an order of the d orbitals can distort a crystal far more than it really does."], "caution": "The crystal's structure or ground state is in some doubt; see the notes after the results.", "values": {"filled_shells": {"Ac 6d": {"electrons_per_atom": 1.0, "centre_eV": -3.83, "lower_mark_eV": -5.8, "upper_mark_eV": -2.6}, "Ac 5f": {"electrons_per_atom": 0.4, "centre_eV": -3.25, "lower_mark_eV": -5.5, "upper_mark_eV": -2.3}, "W 5d": {"electrons_per_atom": 3.4, "centre_eV": -4.54, "lower_mark_eV": -6.7, "upper_mark_eV": -0.5}, "O 2p": {"electrons_per_atom": 4.7, "centre_eV": -3.74, "lower_mark_eV": -6.0, "upper_mark_eV": -2.4}}, "shares_within_0.3_eV_of_the_valence_band_top_percent": {"W 5d": 54, "O 2p": 37, "Ac 6d": 4, "Ac 5f": 3, "the rest": 2}, "shares_within_0.3_eV_of_the_conduction_band_bottom_percent": {"W 5d": 65, "O 2p": 22, "Ac 6d": 7, "Ac 5f": 3, "the rest": 4}, "shares_of_the_highest_filled_state_percent": {"W 5d": 53, "O 2p": 40, "Ac 6d": 3, "Ac 5f": 3, "the rest": 2}, "shares_of_the_lowest_empty_state_percent": {"W 5d": 67, "O 2p": 20, "Ac 6d": 6, "Ac 5f": 3, "the rest": 4}}, "structure": {"cell": {"a": 6.331, "b": 7.355, "c": 8.045, "alpha": 74.51, "beta": 89.99, "gamma": 64.54}, "sites": [["Ac", "1a", 0, 0, 0], ["Ac", "1a", 0.0009, 0.0085, 0.5225], ["Ac", "1a", 0.31, 0.3863, 0.6683], ["Ac", "1a", 0.6137, 0.7711, 0.3314], ["Ac", "1a", 0.6231, 0.7646, 0.8086], ["W", "1a", 0.0619, 0.3859, 0.1693], ["W", "1a", 0.5384, 0.3857, 0.1655], ["O", "1a", 0.1995, 0.0699, 0.2404], ["O", "1a", 0.2173, 0.0719, 0.7488], ["O", "1a", 0.3066, 0.3826, 0.3373], ["O", "1a", 0.3094, 0.3885, 0.9933], ["O", "1a", 0.4038, 0.6959, 0.5875], ["O", "1a", 0.4139, 0.6851, 0.0924], ["O", "1a", 0.713, 0.0769, 0.7444], ["O", "1a", 0.7137, 0.0865, 0.2408], ["O", "1a", 0.7911, 0.3896, 0.3297], ["O", "1a", 0.8013, 0.3828, 0.0074], ["O", "1a", 0.8839, 0.7014, 0.0882], ["O", "1a", 0.903, 0.7003, 0.5837]], "relaxed_in": "r²SCAN+U (U = 3 eV on W)", "starting_structure": "a calculated one from the Alexandria database"}, "ground_state": {"method": "r²SCAN+U", "program": "our DFT code", "energy_above_hull_meV_per_atom": 33, "magnetic_order": "antiferromagnetic"}, "notes_on_the_results": {"notes": ["The remaining notes are on the crystal's structure and ground state.", "The crystal's structure is within 0.1 Å of space group C2.", "The crystal's relaxation began in space group C2/m with 19 atoms in the primitive cell, and didn't keep that symmetry.", "The lowest calculated mixture of competing phases rests on the fitted energy of W, with which that metal's compounds are usually off by 0.1 eV for each of its atoms, and seldom by over 0.3. Alloys and other metal-rich compounds of W are left out in r²SCAN+U, and one of them might lower the mixture.", "Against the structure on which the magnetic orders were first compared, the lowest one's relaxation strains the crystal by up to 1.2% and shifts atoms by up to 0.08 Å.", "The electrons with a U may settle in several states, and this is the lowest that a search found in this cell.", "A U works against bonds between atoms of Mo or W, and favours moments in their place. In this crystal, atoms of Mo or W have moments, and their polyhedra share edges or faces. Not all such neighbours really bond. But if these do, their moments, their couplings and the gap may be false, and a form with shorter bonds may be more stable. An oxide may also seem much more stable than it is: of 36 with such moments, the U lowered the energy above the hull in 28, and by over 100 meV per atom in 11."]}, "run_times": {"this_property": ["Our DFT code, r²SCAN+U single point with density of states (38 atoms, 36 k-points, 336-point k-mesh for the density of states, spin-polarised): 42 min on 16 vCPUs (Intel Xeon)."]}}